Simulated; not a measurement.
{"step": "Ti(NH)Cl3* → Ti(NH)Cl2* + Cl*", "face": "TiN(100)", "about": "Part of a network of reactions for the thermal atomic layer deposition of TiN on itself. The slab was cut from the crystal at rev-vdW-DF2's lattice (a = 4.230 Å), and is 6.4 Å thick, with its lowest 50% of atoms held and N and Ti outermost. In rev-vdW-DF2 it had the lowest surface energy of 6 endings with the film's own formula, of 6 low-index faces that aren't polar, each in its smallest cell. In rev-vdW-DF2's tests of this slab with Cl, CO and an adatom, a finer k-mesh than the energies' moved an energy of adsorption by up to 0.03 eV (1.4%), a wider cell (where the site was the same) by 0.010 eV (0.5%), and more held layers by 0.12 eV (6.2%), where the percentages are of those energies' mean size. Its low work function can bring the program's warning of density in the vacuum, but 7.5 Å more vacuum moved the energies of NH₃, NH₂ and Br by under 0.001 eV (0.1% of their binding). Vibrations are taken on a rigid slab, so by the reduced mass the stretch of a bond to one of its N, other than H's, can be a quarter or more too low.", "method": "Plane-wave PAW DFT in our DFT code. rev-vdW-DF2 made the structures and vibrations, from starts that learned potentials proposed, and r²SCAN+rVV10, optB88-vdW and RPBE are single points on those structures. optB88-vdW is close kin to rev-vdW-DF2, so their agreement shows little, and RPBE has no dispersion, so it binds large fragments too weakly. A star marks what is adsorbed. Each fragment is alone in its cell on a clean face, where a film that grows is crowded and rough. Energies are electronic, with no zero-point energy unless they say so. The slab is Ti48N48, with its lowest 48 atoms held, in a cell of 1.07 nm² by 22.5 Å, with a dipole correction. Its k-mesh is 2×2 shifted for structures and 3×3 for energies, which are extrapolated from a Gaussian smearing of 0.2 eV. Each energy had a search for lower electronic states. rev-vdW-DF2's also tested for a magnet, and the other methods have spin only where it found one. Wavenumbers are with the slab held still, so by the reduced mass the stretch of a bond to one of its atoms is too low, by up to about half where that atom is much the lighter. Reactants and products are each at their lowest found, and apart, from runs that aren't among those timed here. Atoms count as bonded within 1.22 times the sum of their covalent radii plus 0.1 Å, and hollows of different stacking aren't told apart.", "search": "The learned potential PET-MAD began 18 scans and 40 guesses with the bonds half made, and refined the lowest, which it also tried at 24 other places. Another learned potential climbed from 32 copies of the lowest tops. DFT tried 2 of the lowest paths, and a lower one may exist. Moves between sites and conformers are taken to be faster than the step. One calculator jumped between all these structures, which is the likely cause of any warning on its trajectory's energy.", "known_errors": ["Against 15 barriers of small molecules on Ru, Rh, Ir and NiAl, derived from measurements (three are those of functionals that match molecular beams, one of them RPBE), the mean absolute error was 0.41 eV (46% of the mean size) in rev-vdW-DF2, 0.50 (55%) in r²SCAN+rVV10, 0.35 (39%) in optB88-vdW and 0.16 (18%) in RPBE. On average rev-vdW-DF2 put the 7 from the gas 0.56 eV (77%) too low, the 5 splittings on the surface 0.29 eV (31%) too low and the 3 recombinations 0.28 eV (22%) too high. In rev-vdW-DF2, 29 differences between them of over 0.2 eV (0.87 on average) were 58% off, and 86% had the right sign. So rev-vdW-DF2 missed our pass mark (0.2 eV and 25%, with differences under 50% off and 85% right in sign). RPBE met it. Trends between faces are barely tested. No measured case had a halogen, a precursor or a large ligand, or was on Mo or a silicide.", "In all 26 whole reactions that were checked against tabulated enthalpies (of metal halides, carbonyls and RuO₄), all four methods put the way from the gaseous precursor to the film too far uphill, by a mean 1.6 to 1.9 eV a molecule (47% to 57% of the mean size). Their spread doesn't show this error, and how it's shared among the steps is unknown.", "A random 162 steps were searched again on PET-MAD alone, about three times as hard and from another seed. In rev-vdW-DF2 its top was over 0.1 eV lower (about 14% of a typical barrier) in 24, and that much higher in 11. Only 10 of the lower ones were converged saddles that lead to the products, and those were at most 0.5 eV lower.", "As a test of the program alone, VASP made r²SCAN+rVV10 single points on the same structures for 1099 steps of smaller fragments without spin. Its barriers differed from our DFT code's by a mean 0.004 eV (0.6% of their mean size), and by at most 0.03."], "outcome": "The top is a saddle that was converged on DFT's forces, with a negative curvature along its mode. DFT relaxations from its two sides gave the structures before and after it. Those could stop at 0.05 eV/Å, so either may be a shelf and no true minimum.", "top_above_the_reactants_eV": {"rev-vdW-DF2": 0.86, "r²SCAN+rVV10": 0.92, "optB88-vdW": 0.84, "RPBE": 0.77, "range": "0.15 eV, 18% of their mean size (0.08 eV without RPBE)"}, "reaction_energy_eV": {"rev-vdW-DF2": 0.61, "r²SCAN+rVV10": 0.65, "optB88-vdW": 0.59, "RPBE": 0.33, "range": "0.32 eV, 59% of their mean size (0.06 eV without RPBE)", "signs": "agree"}, "rates": {"about": "By transition-state theory, at kT/h over the highest in free energy of the top and the two sides, with no tunnelling, diffusion or count of equivalent paths. Where two fragments meet, a constant is per site, and is to be multiplied by both coverages. The adsorbate's atoms vibrate harmonically on a rigid slab, with imaginary modes and those under 50 cm⁻¹ raised to that, which understates the entropy of what is loosely bound.", "°C": [200, 300, 400], "forward": {"rev-vdW-DF2_zero_point_change_to_the_top_eV": -0.02, "rev-vdW-DF2_prefactor_over_the_top_at_300_°C_per_s": "9.2e+12", "log10_rate_constant_per_s": {"rev-vdW-DF2": [4.0, 5.6, 6.7], "r²SCAN+rVV10": [3.3, 5.0, 6.2], "optB88-vdW": [4.2, 5.7, 6.8], "RPBE": [5.0, 6.4, 7.4], "range": [1.7, 1.4, 1.2], "range_without_RPBE": [0.9, 0.7, 0.6]}}, "backward": {"rev-vdW-DF2_zero_point_change_to_the_top_eV": 0.0, "rev-vdW-DF2_prefactor_over_the_top_at_300_°C_per_s": "7.2e+11", "log10_rate_constant_per_s": {"rev-vdW-DF2": [9.2, 9.7, 10.0], "r²SCAN+rVV10": [8.9, 9.4, 9.8], "optB88-vdW": [9.2, 9.6, 10.0], "RPBE": [7.2, 8.0, 8.5], "range": [2.0, 1.7, 1.5], "range_without_RPBE": [0.3, 0.3, 0.2]}}}, "in_rev-vdW-DF2": {"apart": {"Ti(NH)Cl3*": "Ti to 1 N and 4 Ti; Cl to 1 Ti (×3); N to 1 Ti", "Ti(NH)Cl2*": "Ti to 1 N and 4 Ti; Cl to 1 Ti (×2); N to 1 Ti", "Cl*": "Cl to 1 Ti"}, "along_the_path": {"before": {"eV_against_the_top_on_the_structures_mesh": -0.86, "parting_Ti1–Cl4_Å": 2.5, "bonded": "Ti to 1 N and 4 Ti; Cl to 1 Ti (×3); N to 1 Ti"}, "top": {"eV_against_the_top_on_the_structures_mesh": 0.0, "parting_Ti1–Cl4_Å": 3.85, "bonded": "Ti to 1 N and 4 Ti; Cl to 1 Ti (×2); Cl to 2 Ti; N to 1 Ti"}, "after": {"eV_against_the_top_on_the_structures_mesh": -0.22, "parting_Ti1–Cl4_Å": 5.05, "bonded": "Ti to 1 N and 4 Ti; Cl to 1 Ti (×3); N to 1 Ti"}}, "at_the_top": {"bonds_to_the_slab_Å": {"Ti1–N(s)": [1.97], "Ti1–Ti(s)": [2.8, 3.02, 3.09, 3.28], "Cl2–Ti(s)": [2.58], "Cl3–Ti(s)": [2.65], "Cl4–Ti(s)": [2.6, 2.85], "N5–Ti(s)": [2.01]}, "own_bonds_Å": {"Ti1–Cl2": 2.34, "Ti1–Cl3": 2.34, "Ti1–N5": 1.81, "N5–H6": 1.02}, "bader_charge_e": -1.15, "bader_charges_e": {"Ti1": 1.75, "Cl2": -0.66, "Cl3": -0.67, "Cl4": -0.7, "N5": -1.25, "H6": 0.38}, "work_function_eV": {"clean": 3.17, "with_it": 4.29}, "d_band_centre_of_the_bonded_atoms_when_clean_eV": 0.79, "largest_move_of_a_slab_atom_Å": 0.21, "wavenumbers_cm-1": "52i 77 96 107 129 137 151 163 202 222 256 346 370 387 436 565 737 3410", "structure_Å": "Ti1 0.00 0.00 2.07; Cl2 2.29 0.10 2.54; Cl3 -2.04 -1.01 2.61; Cl4 1.81 -3.39 2.27; N5 -0.42 1.75 2.06; H6 -0.61 2.47 2.77; Ti(s) -0.44 1.87 0.05; Ti(s) -2.14 -0.73 -0.03; Ti(s) 0.46 -2.45 -0.06; Ti(s) 2.15 0.16 -0.04; N(s) 0.01 -0.27 0.13; Ti(s) 2.88 -4.00 -0.02"}}, "run_times": ["a search for a fragment's poses with the learned potential PET-MAD (102 atoms): 626 s on 16 vCPUs (Intel Xeon).", "a search for a step's saddles with the learned potential PET-MAD (102 atoms): 421 s on 16 vCPUs (AMD EPYC).", "rev-vdW-DF2 search for a saddle and its ends in our DFT code, with the learned potential PET-MAD choosing the steps (102 atoms): 504 s on 16 vCPUs (Intel Xeon).", "rev-vdW-DF2 relaxation of a slab in our DFT code (96 atoms): 72 s on 16 vCPUs (Intel Xeon).", "rev-vdW-DF2 single point on a slab in our DFT code, with a search for lower electronic states, 3 runs (96 to 102 atoms): 50 to 317 s each on 16 vCPUs (AMD EPYC, Intel Xeon).", "r²SCAN+rVV10 single point on a slab in our DFT code, with a search for lower electronic states, 2 runs (96 to 102 atoms): 131 to 187 s each on 16 vCPUs (AMD EPYC, Intel Xeon).", "optB88-vdW single point on a slab in our DFT code, with a search for lower electronic states, 2 runs (96 to 102 atoms): 78 to 105 s each on 16 vCPUs (Intel Xeon).", "RPBE single point on a slab in our DFT code, with a search for lower electronic states, 2 runs (96 to 102 atoms): 47 to 82 s each on 16 vCPUs (Intel Xeon).", "searches for saddles and their ends with a learned potential, and not DFT (102 atoms): 18 s on one shared H100.", "rev-vdW-DF2 force constants of an adsorbate by finite differences in our DFT code (102 atoms): 541 s on 16 vCPUs (AMD EPYC)."]}